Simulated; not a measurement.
{"formula": "Ba3ZnTe2O9", "space_group": "P-3m1", "property": "optical response and colour of a metal", "method": {"name": "r²SCAN", "program": "dft", "known_error": "In our tests on 21 metals, its reflectance near 633 nm missed the measured one by 4 percentage points in the median, but by 19 to 28 in copper, TiN and AuAl₂, and in an earlier test by 38 in VN."}, "notes": ["The spectrum is that of independent particles, without local fields or spin–orbit coupling. The free electrons' damping isn't calculated, but taken as 0.1 eV. The transitions between bands are smeared by 0.1 eV, and their lifetimes, which would smooth peaks and dips, are left out.", "A reflectance is a flat surface's at normal incidence, and the colour is that of its mirror reflection in daylight. They and ε are means over polarisations. The film is free-standing and has that mean ε, and the sunlight is AM1.5G. The sphere is far smaller than the wavelength, and a value for a range is a mean over photon energy. The dip is the lowest clear local minimum from 390 to 750 nm, and its place is only rough."], "caution": "Some of these results are doubtful; see the notes after them.", "values": {"unscreened_plasma_energy_of_free_electrons_eV": null, "polarisation_of_plasmon_and_onset": "none, as they are those of the mean ε", "lowest_plasmon_eV": null, "interband_onset_eV": null, "reflectance_percent": {"450 nm": 10, "550 nm": 11, "633 nm": 10, "650 nm": 12}, "permittivity_at_633_nm": {"ε1": 2.5, "ε2": 1.8}, "dip_in_reflectance": {"wavelength_nm": 490, "reflectance_percent": 9}, "interband_ε2": {"0.5 eV": 12, "0.75 eV": 13, "1 eV": 12, "1.25 eV": 7.9, "1.5 eV": 3.0, "2 eV": 1.8, "3 eV": 0.44, "5 eV": 1.3}, "colour_CIELAB": {"L*": 38, "a*": 0, "b*": 1, "C*": 1}, "sunlight_absorbed_by_an_opaque_piece_percent": 73, "daylight_through_a_10_nm_film_percent": 83, "width_of_hyperbolic_range_eV": 0.12, "absorption_of_a_small_sphere_in_water_um2_per_um3": {"400 to 700 nm": 5.9, "700 to 1350 nm": 18}, "mean_interband_ε2_from_800_to_2500_nm": 9.8}, "structure": {"cell": {"a": 5.879, "c": 7.202}, "sites": [["Ba", "1a", 0, 0, 0], ["Ba", "2d", "1/3", "2/3", 0.3355], ["Zn", "1b", 0, 0, 0.5], ["Te", "2d", "1/3", "2/3", 0.8209], ["O", "3e", 0.5, 0, 0], ["O", "6i", 0.1727, 0.8273, 0.6693]], "relaxed_in": "r²SCAN", "starting_structure": "a calculated one from the Alexandria database"}, "ground_state": {"method": "r²SCAN", "program": "dft", "energy_above_hull_meV_per_atom": 88, "magnetic_order": "none"}, "notes_on_the_results": {"notes": ["In this method it is a semimetal, whose few free carriers depend on how the Fermi level is smeared. Their plasma energy comes out about 0.7 eV (0.9 across c and 0.4 along c), which is too rough to count as a value, and the plasmon gets none either.", "Up to 8 eV, the mean ε₂ of the transitions between bands has local peaks of 14 at 0.8 eV and 2.3 at 3.8 eV. It is already over 1 at 0.3 eV, the lowest energy that is looked at, so no onset is given. But it falls under 1 higher up. Counting only energies below 5 eV, it stays there longest from 2.46 eV, and that stretch ends at 3.27 eV.", "At 633 nm, by axis, ε is 0.82 + 0.68i across c and 5.9 + 3.9i along c. Depending on the polarisation, it reflects 3% across c and 23% along c, a contrast of 20 points.", "Between 0.5 and 5 eV, a small sphere of it in water absorbs with its most prominent peak at 1.55 eV, where its cross-section for each volume is 39 μm² per μm³ and ε is −2.5 + 2.5i for the polarisation that absorbs most. The sphere's plasmon needs ε₁ near −3.5 and a small ε₂.", "From 1.41 eV to 1.53 eV the crystal is hyperbolic: ε₁ is negative for one polarisation and positive for another, and in both larger in size than ε₂. The loss matters least at 1.48 eV, where ε is −3.4 + 3.3i across c and 5.7 + 3.0i along c. Its lower end is set by the negative ε₁, and just beyond it ε is −4.6 + 4.6i across c. Its upper end is set by the negative ε₁, and just beyond it ε is −2.6 + 2.6i across c.", "The remaining notes are on the crystal's structure and ground state.", "The ground state's bands, in r²SCAN, touch or overlap only slightly, and that functional can close a real gap."]}, "run_times": {"this_property": ["r²SCAN single point with independent-particle optics (15 atoms, 288 k-points, 82 empty bands, k·p interpolation between the k-points): 30 min on 4 vCPUs (AMD EPYC)."]}}